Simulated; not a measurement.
{"formula": "LiBr", "space_group": "Fm-3m", "property": "the electronic and static permittivities, Born charges and optical vibrations at Γ", "method": {"name": "the dielectric response, starting from the crystal as relaxed in HSE06+D3", "program": "our DFT code", "run_in": "HSE06+D3", "as_run": ["Our DFT code calculated the response to a field and the vibrations at Γ by perturbation theory in HSE06+D3, for the relaxed crystal."], "by_quantity": ["birefringence: HSE06+D3, of the electrons alone, at long wavelengths; in size", "refractive index: HSE06+D3, of the electrons alone, at long wavelengths"], "in_general": "Perturbation theory gives the electronic permittivity and, except in most magnets, the Born charges. Where it can't take the ground state's functional, another stands in. Harmonic vibrations give the ions' part. Against measurements, r²SCAN's electronic permittivity was typically 5% off (HSE06's 2%), at worst 31% high or 66% low, and the top frequency 3%. Across 120 crystals, r²SCAN's static permittivity was typically 4% off below 20, and 21% above. Our DFT code gives the electrons' response and force constants. A repeat uses VASP. Our own scripts take slopes where runs give only forces or Berry phases, impose symmetry and sum rules, find the modes, and apply Gonze and Lee's formulas."}, "notes": ["Our DFT code calculated the response to a field and the vibrations at Γ by perturbation theory in HSE06+D3, for the relaxed crystal."], "values": {"electronic_permittivity": 3.38, "static_permittivity": 11.4, "refractive_index": 1.838, "birefringence": 0, "lowest_optical_vibration_at_Γ_in_cm⁻¹": 194, "highest_vibration_at_Γ_without_the_longitudinal_shift_in_cm⁻¹": 194, "highest_vibration_at_Γ_with_the_longitudinal_shift_in_cm⁻¹": 357}, "structure": {"cell": {"a": 5.339}, "sites": [["Li", "4a", 0, 0, 0], ["Br", "4b", 0.5, 0.5, 0.5]], "relaxed_in": "HSE06+D3", "starting_structure": "a measured one from the Crystallography Open Database"}, "notes_on_the_results": {"notes": ["Electronic permittivity ε∞, with the ions held: 3.38. Well below the gap and above the vibrations, the mean gives a refractive index of 1.838.", "Born charges in e, as means over directions: Li +1.22, Br −1.22.", "Static permittivity, with the ions free and the cell held: 11.4. The ions' part comes from the vibration at 194 cm⁻¹, whose kinetic energy is 92% Li.", "Optical vibrations at Γ, without the longitudinal shift, in cm⁻¹: 194* (×3). Those marked * are infrared-active. With the field that a long polar wave brings, the highest frequency in any direction is 357 cm⁻¹."]}, "run_times": {"this_calculation": ["Our DFT code, HSE06+D3 DFPT Γ-point phonons with their ground state (2 atoms, 6×6×6 k-mesh): 8 s on 16 vCPUs (Intel Xeon).", "Our DFT code, HSE06 single point (2 atoms, 4×4×4 k-mesh): 2 s on 16 vCPUs (Intel Xeon).", "Our DFT code, HSE06 DFPT permittivity and Born charges with their ground state (2 atoms, 4×4×4 k-mesh, 4×4×4 k-mesh for the field's response in a reduced basis, 4×4×4 k-mesh for the exact exchange in that response): 14 s on 16 vCPUs (Intel Xeon).", "Together these used 6.4 vCPU-minutes."]}}